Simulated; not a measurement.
{"formula": "YbPdIn2", "space_group": "Cmcm", "property": "Bader charges", "method": {"name": "r²SCAN, with Bader's analysis of the density", "program": "our DFT code", "known_error": "In our tests on over 100 crystals, our DFT code's and VASP's mean charges of an element differed by 0.01 e in the median, and by about 0.3 e at most, in perchlorates, where our DFT code's match a calculation with all the electrons."}, "notes": ["A Bader charge is not an oxidation state: in a salt it's usually smaller, and in an alloy it also counts how the atoms share the space.", "Our own script averages the atoms' charges, and gives any maximum of the density on a bond between two like atoms of a non-metal or metalloid to those atoms.", "Electrons between the atoms, as in an electride, count as an atom's unless the density has a maximum there.", "The values leave out spin–orbit coupling.", "The remaining notes are on the crystal's structure and ground state.", "r²SCAN binds trivalent Yb too weakly, by about 0.6 eV for each Yb atom beyond its usual error, and divalent YbCl₂ by 0.4, in our tests against measurement. It also puts Yb's filled 4f levels too high, which narrows the gap of a compound of divalent Yb or closes it."], "caution": "The crystal's structure or ground state is in some doubt; see the notes after the results.", "structure": {"cell": {"a": 4.442, "b": 10.342, "c": 7.767}, "sites": [["Yb", "4c", 0, 0.0681, 0.25], ["Pd", "4c", 0, 0.784, 0.25], ["In", "8f", 0, 0.3576, 0.0519]], "relaxed_in": "r²SCAN", "starting_structure": "a calculated one from the Materials Project"}, "values": {"mean_charges_e": {"Yb": 1.37, "Pd": -1.15, "In": -0.11}, "mean_basin_volumes_Å3": {"Yb": 17.7, "Pd": 23.2, "In": 24.1}}, "ground_state": {"method": "r²SCAN", "program": "our DFT code", "energy_above_hull_meV_per_atom": 0, "magnetic_order": "none"}, "notes_on_the_results": {"notes": ["The remaining notes are on the crystal's structure and ground state.", "Learned potentials relaxed some other structures of this formula and put them higher, and DFT didn't calculate them, so one may still be lower.", "Spin–orbit coupling takes the ground state's density of states at the Fermi level from 0.73 to 1.71 per eV per atom. So large a change may come from a sharp peak, and is then unreliable."]}, "run_times": {"this_property": ["Our DFT code, r²SCAN single point with Bader charges (8 atoms, 540 k-points): 33 s on 4 vCPUs (AMD EPYC)."]}}